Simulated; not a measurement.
{"material": "amorphous Si₁₀Te₉₀ oxide", "nominal_atomic_percent": {"O": 66.67, "Si": 3.33, "Te": 30.0}, "how_its_cells_were_made": "The learned potential PET-MAD-S 1.6 cooled 6 melts of about 100 atoms (starting temperature 2600 to 3200 K) at 58 to 70 K/ps, with its pressure corrected to DFT's, to 45% of their starting temperature, and then to 300 K in a few ps. VASP, in r²SCAN+rVV10 without spin, then relaxed each glass's atoms and volume at 0 K. Springs kept the hot anions from pairing. So fast a quench leaves more disorder than a real glass has, and the composition may really crystallise or unmix.", "cell": "Number 5 of 6. One cell's values scatter about the glass's.", "atoms_in_the_cell": {"O": 68, "Si": 4, "Te": 30}, "structure": {"method": "A learned potential's quench, last relaxed in r²SCAN+rVV10 by our DFT code.", "cubic_cell_side_angstrom": 11.583, "positions_angstrom": {"O": [[1.31, 3.48, 1.73], [6.9, 7.76, 7.82], [7.53, 0.29, 4.79], [5.64, 0.22, 6.6], [9.58, 0.81, 0.31], [8.03, 4.19, 7.25], [9.09, 9.84, 5.78], [2.16, 8.0, 10.03], [3.71, 4.85, 5.33], [5.05, 9.84, 8.58], [7.07, 0.23, 1.28], [3.96, 2.27, 5.8], [10.24, 10.59, 3.13], [7.14, 10.73, 10.26], [1.25, 0.53, 3.69], [5.43, 9.85, 3.57], [0.31, 0.78, 10.43], [8.02, 9.21, 0.87], [3.7, 11.35, 4.93], [1.11, 7.11, 4.84], [4.94, 7.96, 10.8], [10.04, 10.15, 10.51], [3.3, 0.43, 7.55], [10.39, 4.74, 5.73], [0.05, 6.48, 9.62], [2.0, 6.13, 7.33], [9.63, 7.29, 2.05], [5.68, 3.79, 3.79], [6.79, 6.21, 11.44], [10.06, 3.31, 1.35], [11.58, 8.26, 7.06], [5.63, 7.69, 1.88], [8.06, 2.88, 4.85], [11.44, 3.74, 10.79], [10.47, 4.31, 8.43], [9.31, 8.49, 8.35], [4.98, 0.89, 2.94], [5.61, 2.7, 8.11], [1.59, 10.06, 0.21], [10.97, 5.09, 3.12], [7.31, 5.63, 5.03], [3.22, 10.71, 2.31], [4.49, 3.32, 1.62], [1.04, 9.09, 2.84], [9.96, 0.95, 5.36], [5.13, 1.47, 11.58], [1.9, 10.3, 9.07], [7.2, 3.49, 0.26], [8.9, 1.51, 2.9], [11.43, 2.63, 4.21], [7.72, 5.36, 2.39], [8.43, 5.99, 9.23], [1.45, 3.29, 6.44], [0.18, 10.53, 5.49], [3.37, 8.24, 3.75], [1.83, 5.55, 11.04], [3.71, 5.72, 2.83], [4.65, 7.76, 6.23], [4.51, 3.93, 10.37], [7.65, 10.94, 7.72], [7.53, 8.04, 3.75], [0.31, 7.63, 0.46], [3.05, 7.73, 1.1], [3.1, 0.55, 10.31], [2.47, 2.64, 9.32], [5.32, 5.46, 8.04], [10.84, 10.91, 8.23], [9.53, 7.56, 10.95]], "Si": [[4.12, 0.7, 6.21], [1.12, 7.0, 10.81], [4.33, 11.1, 3.46], [8.67, 1.42, 4.51]], "Te": [[10.54, 9.46, 4.55], [8.65, 6.52, 3.63], [0.65, 4.65, 9.35], [5.36, 7.88, 3.77], [2.08, 7.3, 2.74], [2.96, 9.68, 10.55], [0.31, 4.45, 4.66], [9.39, 5.47, 7.42], [7.26, 10.37, 5.92], [1.82, 7.75, 6.46], [4.7, 6.67, 0.5], [10.12, 0.38, 9.97], [5.03, 7.5, 8.0], [3.8, 3.91, 3.41], [3.43, 2.47, 11.09], [10.44, 1.51, 1.81], [6.54, 10.25, 0.44], [6.66, 3.97, 5.57], [1.34, 10.79, 2.06], [0.0, 4.59, 1.12], [10.04, 8.68, 0.8], [6.08, 4.08, 9.19], [0.34, 0.98, 5.29], [5.99, 11.43, 8.69], [3.19, 3.84, 6.83], [1.8, 0.76, 8.84], [6.05, 2.01, 1.65], [8.01, 7.8, 9.61], [8.14, 5.07, 0.49], [11.08, 9.12, 8.79]]}}, "density": {"method": "The volume that VASP's r²SCAN+rVV10 gave after the learned potential's quench.", "known_error": "It was 4% from the measured density (root mean square) in 45 oxide glasses and dense films.", "g_per_cm3": 5.37}, "thermal_conductivity": {"method": "Calculated by the harmonic theory of Allen and Feldman, in r²SCAN+rVV10 without spin, by our plane-wave PAW DFT code. That relaxed the cell's atoms again at its volume, to 0.003 eV/Å, and found its force constants by perturbation theory, at 500 eV and Γ. They were interpolated to 4×4×4 wavevectors, with the long-ranged forces of the Born charges. A mode's diffusivity sums its couplings to the others by the heat flux, and we gave that sum's delta function a Gaussian's standard deviation of 0.92 meV, which is four spacings of the lower half of the modes. The modes have Bose–Einstein statistics, and the structure is frozen at every temperature. Anharmonicity, the long free paths of sound waves, any electrons' heat and a film's interfaces are left out.", "known_error": "It usually reads low, and it failed its check on films. For about 55 bulk oxide glasses at room temperature, it gave a median 0.8 of the measured value, and 0.65 to 1.1 for eight in ten. About a quarter of those were measured as diffusivities, which we multiplied by our own heat capacities. For 19 oxide and nitride films the median was 0.8 too, but that range was 0.5 to 1.6, and it predicted the changes between one laboratory's films no better than assuming none. In–Zn and In–Ga–Zn oxides read 0.45 to 0.75, and no oxide of Hf or Zr could be checked. Other temperatures are nearly unchecked, and the cold values can be much lower still, as Si₃N₄'s was at 100 K.", "cautions": ["Some of these results are doubtful; see the notes after them."], "at_300_k_w_per_m_k": 0.517, "along_x_y_and_z_at_300_k_w_per_m_k": [0.481, 0.502, 0.569], "by_temperature_w_per_m_k": {"100 K": 0.31, "150 K": 0.392, "200 K": 0.448, "250 K": 0.488, "300 K": 0.517, "400 K": 0.555, "500 K": 0.577, "600 K": 0.591}, "notes_on_the_results": {"cautions": ["In this cell, some interpolated modes away from Γ are imaginary, and are left out."]}}, "dielectric_response": {"method": "Perturbation theory in r²SCAN+rVV10 by our DFT code, on a shifted 2×2×2 mesh, with the ions' part from the harmonic modes at Γ. One soft mode can dominate that part in a cell.", "known_error": "These weren't themselves checked against measurements. In 356 oxide cells both constants were a median 2% above those of a method in VASP, whose static constant erred by about 25% against measured oxides. That one was 1.6 to 1.8 times too high for five of nine films with much La or Zr, and only 0.4 to 0.6 of the four highest measured constants, those of Nb₂O₅, SrTa₂O₆, LaLuO₃ and a bismuth borate.", "electronic_dielectric_constant": 4.46, "static_dielectric_constant": 20.4, "mean_born_charges_e": {"O": -2.19, "Si": 3.85, "Te": 4.46}}, "run_times": ["r²SCAN+rVV10 relaxation, perturbation theory with a field and Allen–Feldman sums in our DFT code (102 atoms): 880 s on 16 vCPUs (AMD EPYC)."]}